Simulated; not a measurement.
{"film": "Ni2Si", "face": "δ-Ni₂Si(100)", "precursor": "Ni(CH2CHCH2)Cp", "co_reactants": ["SiCl4", "H2"], "abbreviations": {"CpH": "cyclopentadiene, C5H6", "Cp": "cyclopentadienyl, C5H5"}, "about": "A calculated cycle of thermal atomic layer deposition (ALD), in growth on one face of the film itself, so it says nothing of nucleation on another material. Its values are calculated, and use a measurement only where they say so. The precursor and the process may never have been tried, and volatility wasn't calculated. * marks an adsorbed species, (g) a gas and (s) a solid. Formulas show which atoms are joined, and no multiple bonds.", "caveat": "In rev-vdW-DF2's tests of this slab with Cl, CO and an adatom, a finer k-mesh than the energies' moved an energy of adsorption by up to 0.007 eV (0.5%), a wider cell (where the site was the same) by 0.009 eV (0.7%), and more held layers by 0.07 eV (5.0%), where the percentages are of those energies' mean size. The film is taken to be this form of the crystal, though it may grow in another, or be amorphous.", "series": ["Thermal ALD on δ-Ni₂Si(100) with SiCl4 and then H2, in which the metal's precursor changes", "Thermal ALD on δ-Ni₂Si(100) from Ni(CH2CHCH2)Cp, in which the co-reactant changes", "Thermal ALD from Ni(CH2CHCH2)Cp and SiCl4 and then H2, in which the film or its face changes"], "conditions": "Ni(CH2CHCH2)Cp at 10 Pa for 2 s, then SiCl4 at 100 Pa for 10 s, then H2 at 100 Pa for 10 s, each followed by 5 s in vacuum.", "method": {"slab": "The slab was cut from the crystal at rev-vdW-DF2's lattice (a = 5.016, b = 3.715, c = 7.040 Å), and is 6.9 Å thick, with its lowest 44% of atoms held and Ni outermost. In rev-vdW-DF2 it had the lowest surface energy, by only 1 to 3%, of 57 endings of 9 low-index faces that aren't polar, each in its smallest cell, at chemical potentials midway between those of the film's equilibria with its two neighbouring solids.", "dft": "Plane-wave PAW DFT in our DFT code. Each adsorbed fragment and each step was calculated alone on a slab about 11 to 14 Å wide. Learned potentials proposed poses and paths, and rev-vdW-DF2 gave the structures and the adsorbates' harmonic vibrations. r²SCAN+rVV10, optB88-vdW and RPBE are single points on those. optB88-vdW is close kin to rev-vdW-DF2, so their agreement shows little. RPBE has no dispersion, and can leave a molecule unbound on those structures, which acts as a false barrier to its landing, so its kinetics means little for bulky precursors.", "network": "The steps were listed by rule: the loss of each ligand, the scissions of small fragments, chosen transfers of H and of ligands, and the ways to volatile products. A step outside that list may be faster. A metal complex or silane that any of our cycles doses is taken only in the pose in which it lands, even where a step makes it on the face. Some have a form that is lower by 0.2 to about 2 eV, so such a step can be far too slow. A larger ligand breaks down only by the one or two routes that a rough search with the learned potential PET-MAD found easiest, and takes H in one order. That choice matters: for one Ru precursor, adding other cycles' carbon fragments cut the growth 7 to 600 times, and the precursor's own deposition thousands of times.", "rates": "Harmonic transition-state theory, on the adsorbates' own modes less a saddle's lowest, with those under 50 cm⁻¹ raised to that, and ideal gases with their full entropy. There's no tunnelling, and equivalent paths count once. Diffusion and a molecule's landing in its adsorbed state are assumed to have no barrier. An atom joins or leaves a solid, with no barrier, as a bare adatom. On a flat face a lone one usually lies well above the solid, so the last ligand may leave more easily at a real step or island. A metal atom can also do so with one of the face's O, as at a kink, and in a further run with one halogen. Either can give etching, which may or may not be real. Where DFT's layers of a compound film's own elements, or of Al or Zn, gather into islands, atoms also pass straight between those and the solids, which can speed etching as well as growth, though a step's values are a lone adatom's. Other atoms first have to leave theirs.", "simulation": "Our own mean-field rate equations, with 15 sites a nm² and nothing fitted to measurements, ran from the clean face for up to 100 cycles. Residues can go on building up for thousands, so even a growth that isn't marked as still changing may later fall, or stop. By-products never return, one with a metal, Si or B but no C or H leaves no faster than its vapour pressure in that functional allows (where it isn't also a reactant, and the calculated solids and 100 Pa of O2 can make it up; RPBE's is often many powers of ten above the others', and can give false etching), and the face keeps its structure. In a cycle, residues stay on top and block the face, and a solid that their chemical potentials favour is only noted. The precursor was also run by itself, on the steps that all its cycles on this face share, and once more with its metal's carbides, nitrides, oxides and phosphides free to grow and one atomic layer of the film within reach. Any carbon of its own can also become graphite, with no barrier, in a third such run, and in no other. In those three its own O, and its N except on a nitride, are crowded as its other fragments are. No other solid has a surface of its own, so the model can miss the growth of an oxide that ends a real window. The cycles ended sooner only where they repeated exactly, or were very slow to integrate. Any others are marked as still changing if their deposit varied by over 5% plus 0.005 atoms a nm² in the last 30, unless they swing. A swing's mean can depend on the time steps. The metal and each calculated compound of the film's two elements can grow, with no barrier to nucleation or to mixing, though a bare metal atom reaches a compound only through its pure solid, and one atomic layer of the earlier film can react in each cycle, or in the whole of a reactant's run by itself. Many windows rest on that depth. Si or B that nothing takes up stays adsorbed, so its dose limits itself by assumption. Bare foreign adatoms that are under 1e-20 a site name no solid, unless the face also holds islands of them, or bare carbon chains.", "crowding": "A fragment's binding weakens as in DFT's layers of it, or of one with the same two or more atoms other than H, and steeply beyond the densest, which a small cell can make too sharp for a large ligand. Any other, and NH3, is raised by the layer's spreading pressure times its van der Waals footprint, and if it's volatile by at most its binding. Any attraction in DFT's layers is left out, unless single atoms gather into islands. A gas with a calculated vapour pressure counts as volatile above 1e-4 Pa, a sharp switch that can itself start or stop the growth. Only this cycle's own layers lend their curves, so another cycle on this face may crowd the same fragment differently. A molecule that may lie on top of the layer takes almost no room, so one that evaporates slowly can pile up past a layer. A metal complex's saddle is raised as its reactants are, and any other by the mean of its two sides. There are no hydrogen bonds between unlike species, so NH3 and H2O are hindered too much. In 5678 of our rev-vdW-DF2 calculations of a fragment or a saddle in a layer of another, made after this rule was chosen, the mean rise was 0.52 eV, and 0.80 eV by this rule, whose mean error was 0.50 eV (77% of the rises' mean size). 40% of those layers were of O, CO, Cl or F, and 75% on pure metals. A full layer can jam, since a step's products need their whole size in it, which can give a false lack of growth. Growth can be very sensitive to those sizes: making one residue 7% smaller cut one cycle's a hundredfold, and giving fragments that differ only in H their own sizes, in place of one, moved some onsets by over 200 K, in several functionals alike. The model also assumes that H crowds only H, that bare metal atoms crowd only each other, that a co-reactant's own O, N, halogen, Si, B, Al or Zn species crowd only each other (but for O beside a halide or oxide precursor), and that all the rest crowd each other. In DFT's layers those groups do crowd each other. The assumption stands in for a real layer's defects and for reactions on top of it, so the groups' amounts can add up to more than a real face holds. One further run has a single group. Where a layer was calculated in two cells, and its lone fragment binds more strongly in the wider one than in the narrower, that gain is left out, as is any smaller repulsion."}, "checks_against_measurements": ["This model missed our pass mark against published processes (70% of each outcome right, and temperatures within 50 K, better than guessing their median and 75% in order). So did an earlier version, whose cases guided its changes. It ran at its own doses, on flat faces, and is fitted to no case, but wasn't built blind to any. Growth counted, self-limited or not, at any temperature that the paper tried, unless one foreign solid stayed favoured. The figures are rev-vdW-DF2's. Its new cases are too few for a pass. Of 6 processes that grew the metal, it grew it in 3, but all of those are just old cases with one more dose. In 6 that grew an oxide or a nitride, it grew no metal, but nothing else either. For 7 precursors, its temperatures of decomposition were a mean 219 K from the published ones (42% of the absolute temperature; +162 K with its sign), or 120 K (23%; +40 K) if their carbon can become graphite, against 85 K for guessing their median. Many of the published ones are only upper bounds, and one is disputed. On the old cases, which are no test of the changes, it grew the metal in 19 of the 24 that did (RPBE in 4, and rev-vdW-DF2 in 2 if every adsorbate crowds every other), and wrongly in 3 of the 11 that didn't. It was off by 78 K (16%; +58 K) in 18 lowest reported temperatures of growth, against 47 K for guessing, and by 267 K (50%; +255 K) in 8 of decomposition, or 126 K (24%; +37 K) with graphite, against 86 K. Temperatures outside 50 to 650 °C count as those ends, and without graphite 9 of the 15 precursors didn't decompose below 650 °C. Most of the processes that grew the metal burn the ligands of Ru, Rh or Ir, and none confirms the model's growth from a chloride, or of a silicide or an aluminide.", "Against the tabulated enthalpies of 26 whole reactions of 12 precursors (halides, carbonyls and RuO₄), for each molecule of precursor, the mean absolute error was 1.57 eV (47% of the mean size) in rev-vdW-DF2, 1.59 (47%) in r²SCAN+rVV10, 1.94 (57%) in optB88-vdW and 1.76 (52%) in RPBE. Every one was too far uphill in every method, so the methods' spread doesn't show this error. VASP repeated three of them in all but RPBE, and was a further 0.05 to 0.36 eV uphill (2% to 13% of the error). In rev-vdW-DF2, 93 differences between them of over 0.3 eV (5.1 on average) were 15% off, and 95% had the right sign. So rev-vdW-DF2 missed our pass mark (0.5 eV and 15%). For 3 that burn two precursors' ligands, the mean absolute error was 5.53 eV (8.9% of the mean size) in rev-vdW-DF2, 4.46 (7.1%) in r²SCAN+rVV10, 5.67 (9.1%) in optB88-vdW and 4.88 (7.8%) in RPBE. So rev-vdW-DF2 missed our pass mark (the same).", "Against 15 barriers of small molecules on Ru, Rh, Ir and NiAl, derived from measurements (three are those of functionals that match molecular beams, one of them RPBE), the mean absolute error was 0.41 eV (46% of the mean size) in rev-vdW-DF2, 0.50 (55%) in r²SCAN+rVV10, 0.35 (39%) in optB88-vdW and 0.16 (18%) in RPBE. On average rev-vdW-DF2 put the 7 from the gas 0.56 eV (77%) too low, the 5 splittings on the surface 0.29 eV (31%) too low and the 3 recombinations 0.28 eV (22%) too high. In rev-vdW-DF2, 29 differences between them of over 0.2 eV (0.87 on average) were 58% off, and 86% had the right sign. So rev-vdW-DF2 missed our pass mark (0.2 eV and 25%, with differences under 50% off and 85% right in sign). RPBE met it. Trends between faces are barely tested. No measured case had a halogen, a precursor or a large ligand, or was on Mo or a silicide.", "Against 9 binding energies of H, O and small molecules on Ru, Rh and Ir, derived from measurements, the mean absolute error was 0.33 eV (29% of the mean size) in rev-vdW-DF2, 0.49 (43%) in r²SCAN+rVV10, 0.33 (29%) in optB88-vdW and 0.29 (25%) in RPBE. In rev-vdW-DF2, all of them were too strong. RPBE's error is mostly that of NH₃ and two alkanes, which it binds too weakly or not at all. In rev-vdW-DF2, 7 differences between them of over 0.2 eV (0.61 on average) were 25% off, and 100% had the right sign. So rev-vdW-DF2 missed our pass mark (0.2 eV and 25%, with differences under 50% off and 85% right in sign). Trends between faces are barely tested. No measured case had a halogen, a precursor or a large ligand, or was on Mo or a compound."], "this_network": {"fragments": 86, "steps": {"with a saddle": 125, "with no saddle on their lowest proposed path": 2, "with an estimated top": 1, "dropped, since a fragment of theirs falls apart by itself": 1}, "layers": 15}, "how_steps_are_given": "Each functional's list is the reaction energy and the barrier (electronic, in eV), and log10 of the rate constant per second at 200, 300 and 400 °C. All are for the bare face, and count from reactants that lie apart, so crowding changes them. A rate is the constant times each reactant's coverage, and a landing's is for one site at its dose's pressure. The bonds and the prefactor are rev-vdW-DF2's, and the prefactor goes with the electronic barrier at 300 °C. The lists of fastest steps rank only scissions, chosen transfers and desorption, and not additions or most other reverse steps, which may be faster.", "cycle": {"simulation": "rev-vdW-DF2's at 275 °C", "outcome": "self-limited growth; a dose converts or removes nearly all of the main solid within reach, so the amounts may depend on that assumed depth", "its last cycle's balance for each Ni atom, to two figures, without traces but with side reactions, which an endless supply of gas can make huge": "Ni(CH2CHCH2)Cp(g) + 0.5 SiCl4(g) + 2 H2(g) → 0.49 Ni2Si(s) + 0.97 CpH(g) + CH3CHCH2(g) + 2 HCl(g)", "route": "One closed route along that cycle's net flows, for one unit of Ni2Si. Others run beside it, so its net reaction needn't be the balance.", "net": {"reaction": "2 Ni(CH2CHCH2)Cp(g) + SiCl4(g) + 4 H2(g) → Ni2Si(s) + 2 CpH(g) + 2 CH3CHCH2(g) + 4 HCl(g)", "electronic energy, and free energy at 200, 300 and 400 °C with each gas at 1 bar, in eV": {"rev-vdW-DF2": [-0.62, -1.51, -1.76, -2.0], "r²SCAN+rVV10": [-0.42, -1.3, -1.56, -1.79], "optB88-vdW": [-0.38, -1.27, -1.52, -1.76], "RPBE": [-0.99, -1.88, -2.13, -2.37]}, "agreement": "The functionals agree on the sign at 300 °C, where they differ by up to 0.61 eV, or 35% of its mean size.", "by_other_methods": {"about": "Enthalpy at 298 K, partly from measurement. The gases and the solid's free atoms are in each method, in Gaussians, with rev-vdW-DF2's vibrations. The atoms condense by their elements' measured enthalpies of sublimation (CRC Handbook, 2000), and a compound forms from its elements in rev-vdW-DF2. It has no spin–orbit coupling, whose lowering of a heavy atom would put deposition further downhill. No rate or simulation uses it. Against the tabulated enthalpies of 12 reductions of gaseous halides and oxides by H₂, the mean absolute error was 0.46 eV (20% of the mean size) in ωB97M-V, 0.55 (23%) in ωB97M(2) and 0.35 (15%) in CCSD(T). So ωB97M-V missed our pass mark (0.5 eV and 15%). On the 26 reactions by which the slabs' methods were checked, the mean absolute error was 0.72 eV (21% of the mean size) in ωB97M-V, 0.85 (25%) in ωB97M(2) and 0.32 (9.4%) in CCSD(T). On the 3 that burn ligands, the mean absolute error was 1.68 eV (2.7% of the mean size) in ωB97M-V, 1.68 (2.7%) in ωB97M(2) and 0.32 (2.1%) in CCSD(T) (on the 1 that gave a value). No scored case had Rh or Ir. The double hybrid ωB97M(2) can break down on Ni and Co complexes: it gives 4.0 eV for Ni(CO)4 → Ni + 4 CO, over twice CCSD(T)'s 1.9. No scored case had Co.", "enthalpy_at_25_°C_eV": {"CCSD(T)": 0.25, "ωB97M-V": -1.73, "ωB97M(2)": 2.18}}}, "doses": [{"dose": "Ni(CH2CHCH2)Cp", "sum": "2 Ni(CH2CHCH2)Cp(g) → 2 Ni* + 2 CpH(g) + 2 CHCHC* + 2 H2(g)", "steps": [{"step": "Ni(CH2CHCH2)Cp(g) → Ni(CH2CHCH2)(Cp)*", "times": "2", "rev-vdW-DF2": [-3.25, 0.0, 3.8, 3.8, 3.7], "r²SCAN+rVV10": [-3.56, 0.0, 3.8, 3.8, 3.7], "optB88-vdW": [-3.1, 0.0, 3.8, 3.8, 3.7], "RPBE": [-1.29, 0.0, 3.8, 3.8, 3.7]}, {"step": "Ni(CH2CHCH2)(Cp)* → Ni(CH2CHCH)(Cp)* + H*", "times": "2", "rev-vdW-DF2": [0.17, 0.45, 9.5, 10.0, 10.4], "r²SCAN+rVV10": [0.12, 0.44, 9.6, 10.1, 10.5], "optB88-vdW": [0.26, 0.53, 8.6, 9.3, 9.8], "RPBE": [0.23, 0.53, 8.6, 9.3, 9.8], "bonds_at_the_saddle": "C–H 1.66 Å", "log10_prefactor": 14.0}, {"step": "Ni(CH2CHCH)(Cp)* → Ni(Cp)* + CH2CHCH*", "times": "2", "rev-vdW-DF2": [0.05, 0.38, 9.3, 10.0, 10.5], "r²SCAN+rVV10": [0.09, 0.4, 9.1, 9.9, 10.4], "optB88-vdW": [-0.05, 0.37, 9.4, 10.1, 10.6], "RPBE": [-0.13, 0.35, 9.7, 10.3, 10.8], "bonds_at_the_saddle": "Ni–C 2.66 Å", "log10_prefactor": 13.4}, {"step": "CH2CHCH* → CHCHCH* + H*", "times": "2", "rev-vdW-DF2": [0.05, 0.55, 8.5, 9.3, 9.8], "r²SCAN+rVV10": [-0.02, 0.56, 8.3, 9.1, 9.7], "optB88-vdW": [0.14, 0.6, 7.9, 8.8, 9.5], "RPBE": [0.14, 0.66, 7.2, 8.3, 9.0], "bonds_at_the_saddle": "C–H 1.71 Å", "log10_prefactor": 14.1}, {"step": "CHCHCH* → CHCHC* + H*", "times": "2", "rev-vdW-DF2": [0.21, 0.65, 7.5, 8.5, 9.3], "r²SCAN+rVV10": [0.17, 0.62, 7.8, 8.8, 9.4], "optB88-vdW": [0.32, 0.76, 6.3, 7.5, 8.4], "RPBE": [0.3, 0.79, 6.0, 7.2, 8.2], "bonds_at_the_saddle": "C–H 1.74 Å", "log10_prefactor": 14.2}, {"step": "Ni(Cp)* + H* → Ni* + CpH*", "times": "2", "note": "Its top is the highest of several saddles.", "rev-vdW-DF2": [-0.03, 0.63, 6.0, 7.1, 8.0], "r²SCAN+rVV10": [0.05, 0.62, 6.1, 7.2, 8.0], "optB88-vdW": [-0.11, 0.69, 5.4, 6.7, 7.5], "RPBE": [-0.15, 0.68, 5.5, 6.7, 7.6], "bonds_at_the_saddle": "Ni–C 2.01 Å, C–H 1.47 Å", "log10_prefactor": 12.7}, {"step": "CpH* → CpH(g)", "times": "2", "rev-vdW-DF2": [2.15, 2.15, -4.3, -0.4, 2.2], "r²SCAN+rVV10": [2.41, 2.41, -7.1, -2.7, 0.3], "optB88-vdW": [2.06, 2.06, -3.3, 0.3, 2.9], "RPBE": [0.99, 0.99, 8.1, 9.8, 10.9], "log10_prefactor": 18.5}, {"step": "2 H* → H2*", "times": "2", "rev-vdW-DF2": [-0.04, 0.4, 9.3, 10.1, 10.7], "r²SCAN+rVV10": [-0.05, 0.37, 9.7, 10.4, 10.9], "optB88-vdW": [-0.09, 0.4, 9.4, 10.2, 10.7], "RPBE": [-0.01, 0.47, 8.7, 9.6, 10.2], "bonds_at_the_saddle": "H–H 1.59 Å", "log10_prefactor": 13.7}, {"step": "H2* → H2(g)", "times": "2", "rev-vdW-DF2": [0.58, 0.58, 9.0, 9.9, 10.6], "r²SCAN+rVV10": [0.73, 0.73, 7.4, 8.6, 9.5], "optB88-vdW": [0.52, 0.52, 9.7, 10.5, 11.1], "RPBE": [0.37, 0.37, 11.2, 11.7, 12.1], "log10_prefactor": 15.0}]}, {"dose": "SiCl4", "sum": "2 Ni* + SiCl4(g) → Ni2Si(s) + 4 Cl*", "steps": [{"step": "SiCl4(g) → SiCl4*", "rev-vdW-DF2": [-0.95, 0.0, 4.8, 4.8, 4.7], "r²SCAN+rVV10": [-1.14, 0.0, 4.8, 4.8, 4.7], "optB88-vdW": [-0.99, 0.0, 4.8, 4.8, 4.7], "RPBE": [0.09, 0.09, 0.0, 0.4, 0.7]}, {"step": "SiCl4* → SiCl3* + Cl*", "rev-vdW-DF2": [-1.15, 0.4, 8.4, 9.1, 9.6], "r²SCAN+rVV10": [-1.18, 0.45, 7.9, 8.7, 9.3], "optB88-vdW": [-1.1, 0.44, 8.0, 8.8, 9.3], "RPBE": [-1.02, 0.5, 7.3, 8.2, 8.8], "bonds_at_the_saddle": "Si–Cl 2.08 Å", "log10_prefactor": 12.6}, {"step": "SiCl3* → SiCl2* + Cl*", "rev-vdW-DF2": [-0.22, 0.22, 10.3, 10.7, 10.9], "r²SCAN+rVV10": [-0.31, 0.11, 11.4, 11.6, 11.7], "optB88-vdW": [-0.08, 0.37, 8.7, 9.3, 9.8], "RPBE": [-0.03, 0.39, 8.4, 9.1, 9.6], "bonds_at_the_saddle": "Si–Cl 2.92 Å", "log10_prefactor": 12.6}, {"step": "SiCl2* → SiCl* + Cl*", "rev-vdW-DF2": [-0.13, 0.1, 11.6, 11.8, 11.9], "r²SCAN+rVV10": [-0.01, 0.17, 10.9, 11.2, 11.4], "optB88-vdW": [-0.16, 0.09, 11.8, 11.9, 12.0], "RPBE": [-0.35, 0.09, 11.7, 11.9, 12.0], "bonds_at_the_saddle": "Si–Cl 2.75 Å", "log10_prefactor": 12.7}, {"step": "SiCl* → Cl* + Si*", "rev-vdW-DF2": [-0.21, 0.32, 8.9, 9.5, 9.9], "r²SCAN+rVV10": [-0.26, 0.32, 9.0, 9.6, 10.0], "optB88-vdW": [-0.17, 0.35, 8.6, 9.2, 9.7], "RPBE": [0.03, 0.52, 6.8, 7.8, 8.4], "bonds_at_the_saddle": "Si–Cl 2.28 Å", "log10_prefactor": 12.3}, {"step": "Ni* → Ni(s)", "times": "2", "reaction_energy_eV": {"rev-vdW-DF2": -0.06, "r²SCAN+rVV10": -0.2, "optB88-vdW": -0.02, "RPBE": 0.08}}, {"step": "Ni(s) + Si* → NiSi(s)", "times": "2", "reaction_energy_eV": {"rev-vdW-DF2": -0.54, "r²SCAN+rVV10": -0.59, "optB88-vdW": -0.5, "RPBE": -0.42}}, {"step": "2 NiSi(s) → Ni2Si(s) + Si*", "reaction_energy_eV": {"rev-vdW-DF2": -0.07, "r²SCAN+rVV10": -0.05, "optB88-vdW": -0.05, "RPBE": -0.2}}]}, {"dose": "H2", "sum": "2 CHCHC* + 6 H2(g) + 4 Cl* → 2 CH3CHCH2(g) + 4 HCl(g)", "steps": [{"step": "H2(g) → H2*", "times": "6", "rev-vdW-DF2": [-0.58, 0.0, 5.8, 5.7, 5.7], "r²SCAN+rVV10": [-0.73, 0.0, 5.8, 5.7, 5.7], "optB88-vdW": [-0.52, 0.0, 5.8, 5.7, 5.7], "RPBE": [-0.37, 0.0, 5.8, 5.7, 5.7]}, {"step": "H2* → 2 H*", "times": "6", "rev-vdW-DF2": [0.04, 0.44, 9.3, 10.0, 10.5], "r²SCAN+rVV10": [0.05, 0.41, 9.6, 10.2, 10.7], "optB88-vdW": [0.09, 0.48, 8.9, 9.6, 10.2], "RPBE": [0.01, 0.48, 8.9, 9.7, 10.2], "bonds_at_the_saddle": "H–H 1.59 Å", "log10_prefactor": 13.9}, {"step": "CHCHC* + H* → CHCHCH*", "times": "2", "rev-vdW-DF2": [-0.21, 0.43, 8.6, 9.4, 10.0], "r²SCAN+rVV10": [-0.17, 0.46, 8.3, 9.2, 9.8], "optB88-vdW": [-0.32, 0.44, 8.4, 9.3, 9.9], "RPBE": [-0.3, 0.49, 7.9, 8.9, 9.5], "bonds_at_the_saddle": "C–H 1.74 Å", "log10_prefactor": 13.2}, {"step": "CHCHCH* + H* → CH2CHCH*", "times": "2", "rev-vdW-DF2": [-0.05, 0.5, 7.6, 8.6, 9.3], "r²SCAN+rVV10": [0.02, 0.58, 6.8, 7.9, 8.7], "optB88-vdW": [-0.14, 0.45, 8.1, 9.0, 9.6], "RPBE": [-0.14, 0.52, 7.4, 8.4, 9.1], "bonds_at_the_saddle": "C–H 1.71 Å", "log10_prefactor": 13.0}, {"step": "Cl* + H* → HCl*", "times": "4", "rev-vdW-DF2": [1.07, 1.12, 2.1, 4.2, 5.7], "r²SCAN+rVV10": [1.16, 1.21, 1.1, 3.4, 5.0], "optB88-vdW": [1.04, 1.11, 2.3, 4.4, 5.9], "RPBE": [0.94, 1.0, 3.4, 5.3, 6.7], "bonds_at_the_saddle": "Cl–H 1.34 Å", "log10_prefactor": 14.1}, {"step": "HCl* → HCl(g)", "times": "4", "rev-vdW-DF2": [0.49, 0.49, 9.5, 10.2, 10.7], "r²SCAN+rVV10": [0.6, 0.6, 8.3, 9.2, 9.9], "optB88-vdW": [0.49, 0.49, 9.5, 10.2, 10.7], "RPBE": [0.12, 0.12, 13.0, 13.1, 13.1], "log10_prefactor": 14.5}, {"step": "Ni(CH2CHCH2)(Cp)* → Ni(Cp)* + CH2CHCH2*", "times": "2", "rev-vdW-DF2": [-0.4, 0.18, 11.0, 11.3, 11.6], "r²SCAN+rVV10": [-0.34, 0.22, 10.6, 11.0, 11.3], "optB88-vdW": [-0.49, 0.14, 11.4, 11.7, 11.9], "RPBE": [-0.64, 0.14, 11.4, 11.6, 11.9], "bonds_at_the_saddle": "Ni–C 2.07 Å", "log10_prefactor": 12.9}, {"step": "Ni(Cp)* + CH2CHCH* → Ni(CH2CHCH)(Cp)*", "times": "2", "rev-vdW-DF2": [-0.05, 0.33, 9.8, 10.3, 10.6], "r²SCAN+rVV10": [-0.09, 0.31, 10.0, 10.4, 10.8], "optB88-vdW": [0.05, 0.43, 8.7, 9.4, 9.9], "RPBE": [0.13, 0.48, 8.2, 9.0, 9.5], "bonds_at_the_saddle": "Ni–C 2.66 Å", "log10_prefactor": 13.2}, {"step": "Ni(CH2CHCH)(Cp)* + H* → Ni(CH2CHCH2)(Cp)*", "times": "2", "rev-vdW-DF2": [-0.17, 0.28, 10.0, 10.5, 10.8], "r²SCAN+rVV10": [-0.12, 0.32, 9.5, 10.1, 10.5], "optB88-vdW": [-0.26, 0.27, 10.1, 10.6, 10.9], "RPBE": [-0.23, 0.31, 9.6, 10.2, 10.6], "bonds_at_the_saddle": "C–H 1.66 Å", "log10_prefactor": 12.9}, {"step": "CH2CHCH2* + H* → CH3CHCH2*", "times": "2", "rev-vdW-DF2": [-0.22, 0.45, 8.0, 8.8, 9.4], "r²SCAN+rVV10": [-0.21, 0.44, 8.2, 9.0, 9.6], "optB88-vdW": [-0.3, 0.48, 7.7, 8.6, 9.2], "RPBE": [-0.34, 0.48, 7.7, 8.6, 9.2], "bonds_at_the_saddle": "C–H 1.58 Å", "log10_prefactor": 12.8}, {"step": "CH3CHCH2* → CH3CHCH2(g)", "times": "2", "rev-vdW-DF2": [1.38, 1.38, 3.0, 5.4, 7.0], "r²SCAN+rVV10": [1.55, 1.55, 1.2, 3.9, 5.8], "optB88-vdW": [1.37, 1.37, 3.1, 5.5, 7.1], "RPBE": [0.62, 0.62, 11.1, 12.1, 12.7], "log10_prefactor": 17.5}]}]}, "competing_reactions": {"fastest_steps_of_each_reactant_and_ligand": {"Ni(CH2CHCH2)(Cp)*": [{"step": "Ni(CH2CHCH2)(Cp)* → Ni(CH2CHCH2)* + (Cp)*", "rev-vdW-DF2": [-0.08, 0.27, 10.8, 11.3, 11.7], "r²SCAN+rVV10": [-0.08, 0.26, 11.0, 11.4, 11.7], "optB88-vdW": [-0.08, 0.28, 10.7, 11.2, 11.6], "RPBE": [-0.21, 0.19, 11.7, 12.1, 12.3], "bonds_at_the_saddle": "Ni–C 3.15 Å", "log10_prefactor": 13.7}, {"step": "Ni(CH2CHCH2)(Cp)* → Ni(Cp)* + CH2CHCH2*", "values": "as above"}, {"step": "Ni(CH2CHCH2)(Cp)* → Ni(CH2CHCH)(Cp)* + H*", "values": "as above"}, {"step": "Ni(CH2CHCH2)(Cp)* → Ni(CH2CHCH2)Cp(g)", "rev-vdW-DF2": [3.25, 3.25, -15.7, -9.7, -5.5], "r²SCAN+rVV10": [3.56, 3.56, -19.0, -12.4, -7.8], "optB88-vdW": [3.1, 3.1, -14.1, -8.4, -4.4], "RPBE": [1.29, 1.29, 5.2, 7.6, 9.2], "log10_prefactor": 18.9}], "SiCl4*": [{"step": "SiCl4* → SiCl3* + Cl*", "values": "as above"}, {"step": "SiCl4* → SiCl4(g)", "rev-vdW-DF2": [0.95, 0.95, 6.8, 8.4, 9.4], "r²SCAN+rVV10": [1.14, 1.14, 4.7, 6.6, 8.0], "optB88-vdW": [0.99, 0.99, 6.4, 8.0, 9.1], "RPBE": [-0.09, 0.0, 13.0, 13.1, 13.1], "log10_prefactor": 16.7}], "H2*": [{"step": "H2* → 2 H*", "values": "as above"}, {"step": "H2* → H2(g)", "values": "as above"}], "CH2CHCH2*": [{"step": "CH2CHCH2* → CH2CHCH* + H*", "rev-vdW-DF2": [0.63, 0.92, 4.5, 5.9, 7.0], "r²SCAN+rVV10": [0.54, 0.92, 4.5, 5.9, 7.0], "optB88-vdW": [0.7, 0.98, 3.8, 5.3, 6.5], "RPBE": [0.73, 1.1, 2.5, 4.3, 5.6], "bonds_at_the_saddle": "C–H 1.99 Å", "log10_prefactor": 14.0}, {"step": "CH2CHCH2* → CH2CCH2* + H*", "rev-vdW-DF2": [0.74, 1.2, 1.6, 3.5, 4.9], "r²SCAN+rVV10": [0.72, 1.16, 2.0, 3.9, 5.2], "optB88-vdW": [0.85, 1.36, -0.1, 2.1, 3.7], "RPBE": [0.84, 1.43, -0.9, 1.5, 3.1], "bonds_at_the_saddle": "C–H 1.89 Å", "log10_prefactor": 14.1}, {"step": "CH2CHCH2* → CH2CH* + CH2*", "rev-vdW-DF2": [0.84, 1.21, 0.1, 2.2, 3.8], "r²SCAN+rVV10": [0.72, 1.18, 0.4, 2.5, 4.0], "optB88-vdW": [0.83, 1.28, -0.6, 1.6, 3.3], "RPBE": [0.9, 1.32, -1.1, 1.3, 2.9], "bonds_at_the_saddle": "C–C 2.10 Å", "log10_prefactor": 12.9}], "(Cp)*": [{"step": "(Cp)* → cyclo[CCHCHCHCH]* + H*", "rev-vdW-DF2": [0.65, 1.02, 2.5, 4.3, 5.6], "r²SCAN+rVV10": [0.5, 0.87, 4.2, 5.7, 6.7], "optB88-vdW": [0.74, 1.11, 1.6, 3.5, 4.9], "RPBE": [0.62, 1.07, 2.0, 3.9, 5.2], "bonds_at_the_saddle": "C–H 1.82 Å", "log10_prefactor": 13.3}, {"step": "(Cp)* → CHCHCHCHCH*", "rev-vdW-DF2": [0.86, 1.07, 1.0, 2.9, 4.3], "r²SCAN+rVV10": [0.86, 1.11, 0.6, 2.6, 4.0], "optB88-vdW": [0.87, 1.1, 0.7, 2.7, 4.1], "RPBE": [0.92, 1.13, 0.4, 2.4, 3.9], "bonds_at_the_saddle": "C–C 2.09 Å", "log10_prefactor": 12.4}]}, "the_precursor_alone": {"about": "One dose and purge of the precursor on the clean face at 400 °C, in rev-vdW-DF2's simulation.", "gases_given_off_less_taken_up_per_nm2": {"H2(g)": 5.1, "Ni(CH2CHCH2)Cp(g)": -2.6, "CpH(g)": 0.13, "CH3CHCH2(g)": 0.086}, "left_on_each_nm2": {"CHCHC*": 2.2, "cyclo[CCCHCHCH]*": 1.6, "Ni*": 1.5, "cyclo[CH(Si)CHCHCHCH]*": 0.99}, "one_of_its_routes": "Ni(CH2CHCH2)Cp(g) → Ni* + cyclo[CCCHCHCH]* + CHCHC* + 5/2 H2(g)", "steps": [{"step": "Ni(CH2CHCH2)Cp(g) → Ni(CH2CHCH2)(Cp)*", "values": "as above"}, {"step": "Ni(CH2CHCH2)(Cp)* → Ni(CH2CHCH)(Cp)* + H*", "values": "as above"}, {"step": "Ni(CH2CHCH)(Cp)* → Ni(Cp)* + CH2CHCH*", "values": "as above"}, {"step": "Ni(Cp)* → Ni(cyclo[CCHCHCHCH])* + H*", "rev-vdW-DF2": [0.58, 0.79, 6.1, 7.2, 8.1], "r²SCAN+rVV10": [0.54, 0.74, 6.5, 7.6, 8.4], "optB88-vdW": [0.72, 0.96, 4.2, 5.8, 6.8], "RPBE": [0.68, 0.96, 4.2, 5.7, 6.8], "bonds_at_the_saddle": "C–H 1.91 Å", "log10_prefactor": 14.2}, {"step": "Ni(cyclo[CCHCHCHCH])* → Ni* + cyclo[CCHCHCHCH]*", "rev-vdW-DF2": [0.41, 0.71, 4.7, 6.1, 7.0], "r²SCAN+rVV10": [0.43, 0.78, 4.0, 5.4, 6.5], "optB88-vdW": [0.34, 0.64, 5.4, 6.7, 7.5], "RPBE": [0.25, 0.64, 5.5, 6.7, 7.6], "bonds_at_the_saddle": "Ni–C 3.31 Å", "log10_prefactor": 12.3}, {"step": "cyclo[CCHCHCHCH]* → cyclo[CCCHCHCH]* + H*", "rev-vdW-DF2": [0.2, 0.76, 6.9, 8.1, 8.9], "r²SCAN+rVV10": [0.19, 0.83, 6.1, 7.4, 8.3], "optB88-vdW": [0.21, 0.79, 6.6, 7.8, 8.7], "RPBE": [0.29, 0.81, 6.4, 7.7, 8.5], "bonds_at_the_saddle": "C–H 1.85 Å", "log10_prefactor": 14.8}, {"step": "CH2CHCH* → CHCHCH* + H*", "values": "as above"}, {"step": "CHCHCH* → CHCHC* + H*", "values": "as above"}, {"step": "2 H* → H2*", "times": "5/2", "values": "as above"}, {"step": "H2* → H2(g)", "times": "5/2", "values": "as above"}]}, "by_thermodynamics": {"about": "Each reactant's most favourable overall reaction by itself or with the film, whatever its rate, among the calculated solids and this network's gases, by rev-vdW-DF2's free energy at 300 °C.", "Ni(CH2CHCH2)Cp": {"reaction": "12/7 Ni2Si(s) + Ni(CH2CHCH2)Cp(g) → 1/7 Ni31Si12(s) + 11/2 C(s) + 5/2 CH4(g)", "electronic energy, and free energy at 200, 300 and 400 °C with each gas at 1 bar, in eV": {"rev-vdW-DF2": [-4.57, -5.32, -5.46, -5.59], "r²SCAN+rVV10": [-4.67, -5.41, -5.55, -5.68], "optB88-vdW": [-4.69, -5.43, -5.57, -5.7], "RPBE": [-3.77, -4.51, -4.65, -4.78]}, "agreement": "The functionals agree on the sign at 300 °C, where they differ by up to 0.92 eV, or 17% of its mean size."}, "SiCl4": "none", "H2": "none"}, "decomposition_in_the_gas": {"method": "Single points in Gaussian bases in our DFT code, on PBE0-D3(BJ) structures, for the single steps that a search with the learned potential OrbMol-v2 found likeliest. Saddles have transition-state theory's rates, and bonds that break without one a ceiling, from rejoining at every collision. The rates are for 10 Pa of the vapour in 100 Pa of N2, and are forward ones alone, so less is lost where the products rejoin. Surfaces, chains and routes of several steps aren't counted, and can be far faster. Against 5 measured rates of silanes' and aluminium alkyls' eliminations at high pressure, the rates were off by a mean factor of 18.1 in ωB97M-V, 19.8 in PBE0-D3(BJ) and 86.0 in r²SCAN-D4. As free-energy barriers, in ωB97M-V, 8 differences between them of over 0.2 eV (0.68 on average) were 29% off, and 100% had the right sign. So ωB97M-V missed our pass mark (tenfold, with differences under 50% off and 85% right in sign). No transition metal's rate was checked, nor the slowing at low pressure. These rates aren't in the simulation.", "Ni(CH2CHCH2)Cp": {"fastest_at_400_°C": "Ni(CH2CHCH2)Cp → NiHCp + CH2CCH2", "doubts": ["Some of these results are doubtful; see the notes after them."], "log10 of a ceiling on the calculated channels' forward rate per second at 200, 300 and 400 °C": {"ωB97M-V": [-7.3, -2.6, 0.7], "PBE0-D3(BJ)": [-8.6, -3.6, -0.2], "r²SCAN-D4": [-12.4, -6.8, -2.9], "ωB97M(2)": [-23.1, -15.6, -10.4], "CCSD(T)": [-15.0, -8.9, -4.7]}, "notes_on_the_results": {"doubts": ["The fastest channel, Ni(CH2CHCH2)Cp → NiHCp + CH2CCH2, needs a change of spin, so its real rate may be lower by many powers of ten.", "ωB97M-V's energy of Ni(CH2CHCH2)Cp → NiHCp + CH2CCH2 is 70 kJ/mol below CCSD(T)'s 337 (both electronic), so the main value is unsure.", "The energy of Ni(CH2CHCH2)Cp → NiHCp + CH2CCH2 by ωB97M(2) lies 97 kJ/mol outside the other functionals' 267 to 313 (all electronic). Either side may be wrong."]}}, "SiCl4": {"fastest_at_400_°C": "SiCl4 → SiCl3 + Cl", "log10 of a ceiling on the calculated channels' forward rate per second at 200, 300 and 400 °C": {"ωB97M-V": [-33.7, -25.2, -19.3], "PBE0-D3(BJ)": [-31.8, -23.6, -18.0], "r²SCAN-D4": [-31.6, -23.5, -17.9], "ωB97M(2)": [-33.3, -24.9, -19.1], "CCSD(T)": [-32.7, -24.4, -18.6]}}, "H2": {"fastest_at_400_°C": "H2 → 2 H", "log10 of a ceiling on the calculated channels' forward rate per second at 200, 300 and 400 °C": {"ωB97M-V": [-39.8, -31.6, -25.8], "PBE0-D3(BJ)": [-38.0, -30.1, -24.5], "r²SCAN-D4": [-39.4, -31.3, -25.6], "ωB97M(2)": [-39.8, -31.6, -25.8], "CCSD(T)": [-40.2, -31.9, -26.1]}}}}, "simulated_growth": {"about": "Simulated every 25 °C. Growth is the metal's atoms a nm² in the last cycle, and counts from 0.15. It's unlimited, as in chemical vapour deposition, if it's over 30 or if a dose of the precursor by itself still deposits over a quarter as much after 200 to 1,900 s of it, on the shared steps, which lack any traps or routes that this cycle's add. That deposit may then still be changing, by tenfold or more. What one reactant deposits otherwise is named at about that share, and etching is a net loss of the metal. Such rates assume an endless supply of gas. Self-limited growth needn't be saturated, since the cycle may clear the residues that stop a reactant by itself. A window is where growth is self-limited, the metal's share of the deposit is within 9 at.% of the film's, the precursor doesn't go on depositing with its residues, and no foreign solid is named. One is named only if it's favoured at the end of every dose (in unlimited growth, of the precursor's), among the elements and the incomplete set of compounds, nearly all binary, that were calculated. The face also has to hold over one atom a nm² of each of its foreign elements, even if only in whole ligands, so a solid may be favoured within a window too. Of several, the one that gains most for each of its atoms is named, though another may be more stable. All four functionals put every checked deposition from a halide, a carbonyl or RuO4 too far uphill, by about half of its enthalpy's mean size, so a lack of growth, or etching, may be false even where they agree.", "doubt": "Any metal from the precursor by itself grows at this compound face's rates, though it would soon cover the face, so such growth may be false. As the precursor lands, a ligand already lets go of much of its hold on the metal, so its binding includes that, and its first barriers aren't those of the whole molecule. Whether a search finds such a form is partly chance, and can make similar precursors' binding differ by over 2 eV. The precursor's carbon has no sink in the model's main runs, so any that stays shuts the face, and limits the growth by assumption. A lack of deposition by the precursor alone, or a window's upper end, is therefore no sign that it's stable. In the other limit, if its carbon can also become graphite with no barrier, which may be too easy, the precursor alone first goes on depositing at 475 °C in rev-vdW-DF2. Only bare C atoms and chains become graphite, so any other fragments can jam the face, and delay that by over 100 K. In rev-vdW-DF2 at 150 and 225 to 400 °C a dose converts or removes nearly all of the main solid in the one layer within reach, so with a deeper reach it might go on. Whether rev-vdW-DF2 has a window rests on which adsorbates are assumed to crowd each other.", "rev-vdW-DF2": {"outcomes": {"50 to 125 °C": "self-limited growth, off the film's composition", "150 °C": "self-limited growth; a dose converts or removes nearly all of the main solid within reach, so the amounts may depend on that assumed depth", "175 to 200 °C": "self-limited growth", "225 to 425 °C": "self-limited growth; a dose converts or removes nearly all of the main solid within reach, so the amounts may depend on that assumed depth", "450 to 600 °C": "self-limited growth", "625 °C": "etching", "650 °C": "etching; a dose converts or removes nearly all of the main solid within reach, so the amounts may depend on that assumed depth"}, "°C": [100, 150, 200, 250, 300, 350, 400], "Ni in a cycle": [1.1, 1.8, 2.4, 2.1, 2.5, 2.7, 2.7], "Si in a cycle": [0.03, 0.83, 1.0, 1.1, 1.2, 1.4, 1.4], "Ni from the precursor alone, with no sink for its carbon": [0.011, 0, 0, 0, 0, 0, 0], "Ni from the precursor alone, if its residues can form solids, and its carbon graphite, with no barrier": [0.011, 0, 0, 0, 0, 0, 0.0099], "C left in broken ligands by its first dose": [12, 15, 18, 19, 19, 20, 20]}, "r²SCAN+rVV10": {"outcomes": {"50 to 225 °C": "self-limited growth, off the film's composition", "250 to 275 °C": "self-limited growth", "300 to 550 °C": "self-limited growth; a dose converts or removes nearly all of the main solid within reach, so the amounts may depend on that assumed depth", "575 to 600 °C": "self-limited growth", "625 to 650 °C": "etching"}, "°C": [100, 150, 200, 250, 300, 350, 400], "Ni in a cycle": [1.4, 3.9, 4.2, 3.8, 2.6, 2.8, 2.8], "Si in a cycle": [0.026, 0.35, 0.57, 1.4, 1.3, 1.4, 1.4], "Ni from the precursor alone, with no sink for its carbon": [0.0058, 0, 0, 0, 0, 0, 0], "Ni from the precursor alone, if its residues can form solids, and its carbon graphite, with no barrier": [0.0058, 0, 0, 0, 0, 0, 0.011], "C left in broken ligands by its first dose": [13, 14, 15, 17, 18, 19, 19]}, "optB88-vdW": {"outcomes": {"50 to 150 °C": "self-limited growth, off the film's composition", "175 to 200 °C": "self-limited growth", "225 to 400 °C": "self-limited growth; a dose converts or removes nearly all of the main solid within reach, so the amounts may depend on that assumed depth", "425 to 550 °C": "self-limited growth", "575 °C": "self-limited growth, off the film's composition", "600 °C": "etching", "625 to 650 °C": "etching; a dose converts or removes nearly all of the main solid within reach, so the amounts may depend on that assumed depth"}, "°C": [100, 150, 200, 250, 300, 350, 400], "Ni in a cycle": [0.8, 1.5, 2.2, 2.4, 2.8, 2.7, 2.6], "Si in a cycle": [0.0097, 0.21, 0.96, 1.1, 1.3, 1.3, 1.2], "Ni from the precursor alone, with no sink for its carbon": [0.014, 0, 0, 0, 0, 0, 0], "Ni from the precursor alone, if its residues can form solids, and its carbon graphite, with no barrier": [0.014, 0, 0, 0, 0, 0, 0.021], "C left in broken ligands by its first dose": [11, 15, 19, 21, 21, 21, 21]}, "RPBE": {"outcomes": {"50 to 600 °C": "self-limited growth, off the film's composition", "625 to 650 °C": "self-limited growth"}, "°C": [100, 150, 200, 250, 300, 350, 400], "Ni in a cycle": [1.7, 2.4, 3.9, 3.5, 2.6, 2.1, 1.9], "Si in a cycle": [0, 0, 0, 0, 0, 0.014, 0.034], "Ni from the precursor alone, with no sink for its carbon": [0.029, 0, 0, 0, 0, 0, 0], "Ni from the precursor alone, if its residues can form solids, and its carbon graphite, with no barrier": [0.029, 0, 0, 0, 0, 0, 0.0054], "C left in broken ligands by its first dose": [5.8, 9.4, 12, 11, 10, 10, 10]}, "rev-vdW-DF2, if every adsorbate crowds every other": {"50 to 525 °C": "self-limited growth, off the film's composition", "550 °C": "self-limited growth", "575 to 600 °C": "unlimited growth, with solid C favoured; the precursor by itself deposits more if its residues can form Ni3C (which is unstable to its elements at 300 °C, and so stands for an impure film)", "625 to 650 °C": "unlimited growth, with solid C favoured"}, "rev-vdW-DF2, if a metal atom can join or leave the film with one halogen, as at a kink": {"50 to 125 °C": "self-limited growth, off the film's composition", "150 °C": "self-limited growth; a dose converts or removes nearly all of the main solid within reach, so the amounts may depend on that assumed depth", "175 to 200 °C": "self-limited growth", "225 to 425 °C": "self-limited growth; a dose converts or removes nearly all of the main solid within reach, so the amounts may depend on that assumed depth", "450 to 600 °C": "self-limited growth", "625 °C": "etching", "650 °C": "etching; a dose converts or removes nearly all of the main solid within reach, so the amounts may depend on that assumed depth"}}, "one_simulated_cycle": {"about": "Cycle 26 of rev-vdW-DF2's simulation at 275 °C, on each nm². Only the largest amounts are given.", "doses": [{"dose": "Ni(CH2CHCH2)Cp", "gases_given_off_less_taken_up": {"H2(g)": 2.9, "Ni(CH2CHCH2)Cp(g)": -2.4, "CpH(g)": 0.83, "CH3CHCH2(g)": 0.15}, "left_after_its_purge": {"CHCHC*": 2.3, "cyclo[CCCHCHCH]*": 1.6, "cyclo[CH(Si)CHCHCHCH]*": 1.6, "Ni*": 1.5, "NiCl*": 0.13, "Cl*": 0.053}, "change_in_solids": {"Ni2Si(s)": -4.9, "Ni3Si(s)": 2.6, "Ni31Si12(s)": 0.085, "Ni(s)": 0.058}}, {"dose": "SiCl4", "gases_given_off_less_taken_up": {"SiCl4(g)": -1.1, "HCl(g)": 0.037}, "left_after_its_purge": {"CHCHC*": 2.3, "cyclo[CCCHCHCH]*": 1.6, "cyclo[CH(SiCl2)CHCHCHCH]*": 1.4, "Cl*": 1.1, "NiCl2*": 0.39, "cyclo[CH(Si)CHCHCHCH]*": 0.14}, "change_in_solids": {"Ni3Si(s)": -2.5, "Ni2Si(s)": 1.2, "Ni31Si12(s)": 0.21, "Ni(s)": -0.057}}, {"dose": "H2", "gases_given_off_less_taken_up": {"H2(g)": -7.5, "HCl(g)": 4.5, "CH3CHCH2(g)": 2.1, "CpH(g)": 1.4, "Ni(CH2CHCH2)Cp(g)": 0.14, "cyclo[CH2CH2CH2CHCH](g)": 0.061}, "left_after_its_purge": {"cyclo[CCCHCHCH]*": 1.6, "Si*": 0.33, "Cl*": 0.18}, "change_in_solids": {"Ni2Si(s)": 4.8, "Ni31Si12(s)": -0.29, "Ni3Si(s)": -0.094}}]}, "simulated_window_up_to_400_°C": {"rev-vdW-DF2": "150 to 400 °C", "r²SCAN+rVV10": "250 to 400 °C", "optB88-vdW": "175 to 400 °C", "RPBE": "none", "agreement": "The functionals disagree on whether there is one.", "rev-vdW-DF2, if every adsorbate crowds every other": "none", "rev-vdW-DF2, if a metal atom can join or leave the film with one halogen, as at a kink": "150 to 400 °C", "what the precursor's own deposition leaves of each window if its carbon can also become graphite with no barrier": {"rev-vdW-DF2": "150 to 400 °C", "r²SCAN+rVV10": "250 to 400 °C", "optB88-vdW": "175 to 400 °C"}, "caveat": "Within rev-vdW-DF2's window, a long dose of the precursor by itself favours solid C. It might go on decomposing on that solid, which the model can't show, so a real window may end far lower.", "solids_within_a_cycle": "At 275 °C rev-vdW-DF2 favours solid C after Ni(CH2CHCH2)Cp, by 1.60 eV an atom; and C after SiCl4, by 1.66 eV an atom. The model keeps such atoms on top, for another dose to remove, so a real film may be less pure, or that solid.", "self-limited growth, without the window's other conditions": {"rev-vdW-DF2": "50 to 400 °C", "r²SCAN+rVV10": "50 to 400 °C", "optB88-vdW": "50 to 400 °C", "RPBE": "50 to 400 °C"}}}